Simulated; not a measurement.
{"formula": "K3InV2O8", "space_group": "P-3m1", "property": "relaxed structure and formation energy", "method": {"name": "r²SCAN", "program": "dft", "known_error": "On oxides and halides in our tests, it missed measured formation enthalpies by 0.07 eV per atom and volumes by 1% on average. Its competing phases and elements may have used any of our builds. Put on one zero, their energies agreed within 0.13 meV per atom in nine of ten, but about one magnetic run in fifty ended in another state."}, "notes": ["A learned potential took the relaxation's first steps, and DFT finished it. No distortion of lower symmetry was looked for, except any that an order of spins or orbitals brings, so the crystal may be unstable against one.", "The hull is built from a list of measured and predicted phases of these elements, in the same method. Most of those were relaxed by a learned potential and then loosely by DFT, which in a few left the potential's cell as it was.", "In our tests the cohesive energies of 22 transition metals missed by 0.4 eV per atom on average, and a compound carries its elements' errors in proportion.", "A label such as K1 counts that element's sites, in the structure's order.", "The formation energy is relative to bcc K, tetragonal In, bcc V and O₂ molecules.", "In a chromate or an alkali metal's vanadate, the gap in r²SCAN can be too wide, as four were by 15 to 23% in our tests."], "structure": {"cell": {"a": 5.795, "c": 7.442}, "sites": [["K", "1a", 0, 0, 0], ["K", "2d", "1/3", "2/3", 0.3191], ["In", "1b", 0, 0, 0.5], ["V", "2d", "1/3", "2/3", 0.7545], ["O", "2d", "1/3", "2/3", 0.9753], ["O", "6i", 0.1715, 0.8285, 0.6733]], "relaxed_in": "r²SCAN", "before_relaxation": {"source": "a calculated one, made by putting other elements into a structure from the Materials Project or the Crystallography Open Database and relaxing it with the learned potential PET-OMat", "space_group": "P-3m1", "cell": {"a": 5.902, "c": 7.614}, "sites": [["K", "1a", 0, 0, 0], ["K", "2d", "1/3", "2/3", 0.3111], ["In", "1b", 0, 0, 0.5], ["V", "2d", "1/3", "2/3", 0.7502], ["O", "2d", "1/3", "2/3", 0.9705], ["O", "6i", 0.1709, 0.8291, 0.6713]]}}, "values": {"formation_energy_eV_per_atom": -2.41, "energy_above_hull_meV_per_atom": 0, "cohesive_energy_eV_per_atom": 5.05, "band_gap_eV": 3.89, "gap_is_direct": true, "least_direct_gap_eV": 3.89, "density_g_per_cm3": 3.54, "volume_Å3_per_atom": 15.46, "magnetic_order": "none", "dimensions_of_bonding": 3, "is_polar": false, "nearest_neighbours_Å": {"V–O": 1.64, "In–O": 2.15, "K–O": 2.56}, "neighbours": {"K1": "12 O (6 at 2.98 and 6 at 3.35 Å)", "K2": "10 O (1 at 2.56, 6 at 2.90 and 3 at 3.10 Å)", "In": "6 O at 2.15 Å [InO₆ octahedron]", "V": "4 O (1 at 1.64 and 3 at 1.73 Å) [VO₄ tetrahedron]", "O1": "1 V at 1.64 Å and 4 K (1 at 2.56 and 3 at 3.35 Å)", "O2": "1 V at 1.73 Å, 1 In at 2.15 Å (V–O–In 164°) and 4 K (2 at 2.90, 1 at 2.98 and 1 at 3.10 Å)"}, "shortest_distances_of_other_pairs_Å": {"K–V": 3.24, "K–In": 3.61, "In–V": 3.84}, "lowest_mixture_of_other_formulas": [{"formula": "K5V3O10", "space_group": "P4_12_12", "share_of_atoms": 0.643, "formation_energy_eV_per_atom": -2.498, "structure_is_from": "the Materials Project"}, {"formula": "K3In2V3O12", "space_group": "C2/c", "share_of_atoms": 0.238, "formation_energy_eV_per_atom": -2.387, "structure_is_by_analogy": true}, {"formula": "In2O3", "space_group": "Ia-3", "share_of_atoms": 0.119, "formation_energy_eV_per_atom": -1.851, "structure_is_from": "the Materials Project"}], "energy_above_that_mixture_meV_per_atom": -15}, "notes_on_the_results": {"notes": ["Through its 6 O, In shares corners with 6 V. Through its 4 O, V shares corners with 3 In. That count leaves out K.", "Another structure of this formula, one built by analogy with a form of K₃NdV₂O₈, in space group P2_1/m, lies 1 meV per atom below the crystal, which counts as a tie, and has nearly the same volume.", "No moments survive from a start with parallel spins.", "The band gap is direct, at M."]}, "run_times": {"relaxation_and_ground_state": ["The learned potential PET-OMat, first guess at the structure, which DFT may not use (14 atoms): 8 s on 4 vCPUs (AMD EPYC).", "r²SCAN single point, 2 runs (14 atoms): 11 s (48 k-points, spin-polarised) and 13 s (240 k-points) on 4 vCPUs (AMD EPYC).", "r²SCAN relaxation (14 atoms, 48 k-points, 7 steps): 13 s on 4 vCPUs (AMD EPYC).", "r²SCAN single point with band energies, 2 runs (14 atoms, 48 k-points): 6 s (bands at 13 k-points) and 9 s (bands at 38 k-points) on 4 vCPUs (AMD EPYC).", "Together these used 4.0 vCPU-minutes."]}}